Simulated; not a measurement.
{"formula": "Na3TlPa2Se6", "space_group": "C2/m", "property": "refractive index and optical absorption", "method": {"name": "r²SCAN+rVV10 by independent particles, moved to HSE06's gap, without excitons, local fields, phonons or spin–orbit coupling", "program": "dft", "known_error": "We have no test on magnets, and in our tests on 54 other crystals with direct gaps over 1.2 eV, it missed the refractive index measured below the gap by 3% on average."}, "notes": ["Spin–orbit coupling, which is left out, splits a partly filled f shell, and may change the gap and this spectrum markedly.", "The onsets share the error of HSE06's gap. We have no test on such magnets, and in our tests on four magnetic dioxides of actinides HSE06 missed the measured gap by 0.3 eV on average.", "The remaining notes are on the crystal's structure and ground state.", "Few compounds of Pa have been made, so a missing competing phase is likelier than usual.", "A partly filled 5f shell has several states in r²SCAN, and a calculation can end in one that is up to 0.1 eV per atom above the lowest, with another gap and another ranking of the magnetic orders.", "r²SCAN puts the filled 5f levels of protactinium too high and the empty ones too low, so the real gap may be much wider than r²SCAN's.", "With spin–orbit coupling a gap in r²SCAN+rVV10 is usually too narrow, so it needn't be nearer the real one than the gap without.", "r²SCAN+rVV10 can choose the wrong magnetic order, or give one to a crystal that really has none."], "caution": "Some of these results are doubtful; see the notes after them.", "values": {"refractive_index_at_long_wavelengths": 2.39, "electronic_permittivity": 5.71, "refractive_index_at_589_nm": 2.61, "refractive_index_at_589_nm_by_polarisation": {"at 28° from c": 2.41, "at 20° from b": 2.55, "at 43° from a": 2.86}, "birefringence_at_long_wavelengths": 0.226, "birefringence_at_589_nm": 0.441, "abbe_number": null, "onset_of_direct_absorption_at_1_per_μm_eV": 2.03, "onset_above_band_gap_eV": 0.47, "onset_of_direct_absorption_at_10_per_μm_eV": 3.52, "direct_absorption_at_589_nm_per_μm": 1.8, "efficiency_of_an_ideal_solar_cell_0.5_μm_thick_by_direct_absorption_percent": 14.9}, "structure": {"cell": {"a": 18.183, "b": 4.248, "c": 8.671, "beta": 99.93}, "sites": [["Na", "2a", 0, 0, 0], ["Na", "4i", 0.3466, 0, 0.6623], ["Tl", "2c", 0, 0, 0.5], ["Pa", "4i", 0.3359, 0, 0.1676], ["Se", "4i", 0.1714, 0, 0.0708], ["Se", "4i", 0.1787, 0, 0.6164], ["Se", "4i", 0.4873, 0, 0.224]], "relaxed_in": "r²SCAN+rVV10", "starting_structure": "a calculated one from the Alexandria database"}, "ground_state": {"method": "r²SCAN+rVV10", "program": "dft", "energy_above_hull_meV_per_atom": 60, "magnetic_order": "antiferromagnetic"}, "notes_on_the_results": {"notes": ["Every transition is moved up by 1.28 eV, which makes the least direct gap 1.94 eV, as in HSE06. The band gap in HSE06 is 1.56 eV, and without phonons nothing is absorbed between the two.", "The transition across r²SCAN+rVV10's least direct gap is forbidden or nearly so: its Kane energy 2|p|²/m is under 0.01 eV. The first transition at that point whose mean Kane energy is 1 eV or more lies 2.69 eV higher.", "Some polarisation reaches 1 per μm at 2.00 eV, and at 2.26 eV all of them do, a spread of 0.26 eV. The first polarisation lies at 46° from a and the last at 28° from c, 70° apart.", "Up to 9 eV, the mean ε₂, smoothed by 0.1 eV, has peaks of 0.66 at 2.2 eV, 7.3 at 4.9 eV and 9.2 at 5.9 eV.", "Light of 589 nm lies above the direct gap, so the index there is the real part of a complex one, which we haven't tested and which can change fast with the wavelength. The mean index rises by 0.0423 from 656 to 486 nm, for an Abbe number of 38.1, which doesn't count, since the crystal absorbs at or near those wavelengths.", "Sunlight (AM1.5G) offers 27.1 mA/cm² above the band gap of 1.56 eV, of which a film 500 nm thick on a mirror, with no reflection at its front, absorbs 13.1 by direct transitions. With only the radiative loss of a perfect absorber with that gap, a film's efficiency would be 14.9%. With so indirect a gap a real film also absorbs with a phonon's help, as silicon does, and could be far more efficient. That is as uncertain as the absorption near the edge.", "The shift exceeds the gap that it corrects, so the strength of the absorption near the edge is uncertain. Where that absorption is strong, the index is uncertain too, even at long wavelengths. In a magnet one shift for all transitions is crude, and those within an ion's own shell, which colour many such crystals, are missing. With Tl and Pa, spin–orbit coupling could lower the edge by anything from almost nothing to about 1.2 eV, and no value from this spectrum is corrected for that. If p, d or f levels of Tl and Pa form a band edge, spin–orbit coupling mixes them, which can brighten a weak or forbidden transition, though not one that parity forbids, and can shrink the spread between polarisations. r²SCAN+rVV10 misplaces the f levels of Pa, so the transitions from or to them are unreliable.", "The remaining notes are on the crystal's structure and ground state.", "The ground state's moments on protactinium are the spins alone, without the orbital moments that spin–orbit coupling brings. The real moments on protactinium, and their order, may be quite different, or they may vanish.", "The ground state's band edges weren't searched for again with spin–orbit coupling, so its gap with that may be too wide."]}, "run_times": {"this_property": ["HSE06 single point with band energies, 2 runs (24 atoms, 18 k-points, bands at 6 k-points, spin-polarised): 25 to 26 min each on 32 vCPUs (Intel Xeon).", "PBEsol+U single point, 2 runs (24 atoms, 6 k-points, spin-polarised): 26 s to 1.7 min each on 4 vCPUs (Intel Xeon).", "PBEsol+U search for the lowest filling of the orbitals (24 atoms, 6 k-points, spin-polarised, light settings): 5.5 min on 4 vCPUs (Intel Xeon).", "r²SCAN+rVV10 single point with independent-particle optics, 2 runs (24 atoms, 72 k-points, spin-polarised): 3.1 min (1 k-point for the optics, 85 empty bands) and 1.9 h (166 empty bands, k·p interpolation between the k-points) on 16 vCPUs.", "Together these used 59 vCPU-hours."]}}